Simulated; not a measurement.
{"fragment": "O", "formula": "O", "covered_by": "acac*, 3 in the cell, or 1.8 a nm²", "abbreviations": {"acac": "acetylacetonate, C5H7O2"}, "face": "Mo(321)", "about": "Part of a network of reactions for the thermal atomic layer deposition of Mo on itself. The slab was cut from the crystal at rev-vdW-DF2's lattice (a = 3.149 Å), and is 8.2 Å thick, with its lowest 45% of atoms held. It has narrow (110) terraces, between close-packed steps. In rev-vdW-DF2's tests of this slab with Cl, CO and an adatom, a finer k-mesh than the energies' moved an energy of adsorption by up to 0.02 eV (0.9%), a wider cell (where the site was the same) by 0.010 eV (0.5%), and more held layers by 0.007 eV (0.4%), where the percentages are of those energies' mean size.", "method": "Plane-wave PAW DFT in our DFT code. rev-vdW-DF2 made the structures and vibrations, from starts that learned potentials proposed, and r²SCAN+rVV10, optB88-vdW and RPBE are single points on those structures. optB88-vdW is close kin to rev-vdW-DF2, so their agreement shows little. RPBE has no dispersion, so it binds large fragments too weakly, to the slab and to each other. A star marks what is adsorbed. Energies are electronic, with no zero-point energy unless they say so. PET-MAD ran with D3 dispersion. The slab is Mo99, with its lowest 45 atoms held, in a cell of 1.67 nm² by 27.5 Å, with a dipole correction. Its k-mesh is 2×2 shifted for structures and 2×2 shifted for energies, which are extrapolated from a Gaussian smearing of 0.2 eV. Each energy had a search for lower electronic states. rev-vdW-DF2's also tested for a magnet, and the other methods have spin only where it found one. In a bond or a structure the slab's atoms are marked (s) and the layer's (l), and z is from the slab's highest atom under the layer alone. Atoms count as bonded within 1.22 times the sum of their covalent radii plus 0.1 Å, and hollows of different stacking aren't told apart. Wavenumbers are with the slab held still, so by the reduced mass the stretch of a bond to one of its atoms is too low, by up to about half where that atom is much the lighter. The layer is held still too, so the stretch of a heavy atom's bond to one of its light atoms can be several times too low. The layer's copies are spectators, and whatever the equation names is added to them. Every structure has that same count, which stay whole on the slab but are arranged anew, and its energy is taken against the layer alone, as its own search arranged it, which needn't be the lowest way. What is added can squeeze the spectators into the rest of a small cell, which can cost more than on a wide face at this coverage. Only a metal atom that is added, bare or in a complex, may bond to spectators, and not if one of its ligands is their like. Any other bond to one counts as another species, and so as another step. Whether such a layer would form, or last at a process's temperature, isn't tested here.", "the_layer_alone_in_rev-vdW-DF2": {"copies_by_their_bonds": {"C to 1 Mo; C to 2 Mo (×2); O to 2 Mo (×2)": 2, "O to 2 Mo (×2)": 1}}, "known_errors": ["Against 9 binding energies of H, O and small molecules on Ru, Rh and Ir, derived from measurements, the mean absolute error was 0.33 eV (29% of the mean size) in rev-vdW-DF2, 0.49 (43%) in r²SCAN+rVV10, 0.33 (29%) in optB88-vdW and 0.29 (25%) in RPBE. In rev-vdW-DF2, all of them were too strong. RPBE's error is mostly that of NH₃ and two alkanes, which it binds too weakly or not at all. In rev-vdW-DF2, 7 differences between them of over 0.2 eV (0.61 on average) were 25% off, and 100% had the right sign. So rev-vdW-DF2 missed our pass mark (0.2 eV and 25%, with differences under 50% off and 85% right in sign). Trends between faces are barely tested. No measured case had a halogen, a precursor or a large ligand, or was on Mo or a compound.", "That check is of clean faces. Among spectators only two values were checked, water's binding among O on Ru and CO's barrier to burning among O on Rh (with 0.44 of a layer, against the measured 0.5), and the mean absolute error was 0.18 eV (20% of the mean size) in rev-vdW-DF2, 0.33 (37%) in r²SCAN+rVV10, 0.18 (21%) in optB88-vdW and 0.27 (30%) in RPBE. These are too few for a pass.", "A lower arrangement may exist. A fragment that is no step's reactant has seldom had such a start.", "Of 161 random states and tops on covered faces, a search twice as long from another seed found one lower by over 0.1 eV for 29 (18%), by 1.12 eV at most, and only a higher one for 25. It found one for 1 of the 2 that had none.", "In 14 random cases with no spin in the narrower cells, VASP's r²SCAN+rVV10 gave the saddles' heights over their two ends within 0.008 eV of this program's on average (1.0% of their mean size), and 0.04 eV at worst."], "search": "The learned potential PET-MAD relaxed 65 starts, and then 32 changes to the lowest. Some were set aside, as a spectator broke up (4 starts); it bonded to a spectator (1 start). Another learned potential relaxed the lowest again. DFT relaxed 4 of the proposed structures.", "reaction": "H2O(g) → O* + H2(g)", "its_energy_eV": {"covered": {"rev-vdW-DF2": -1.92, "r²SCAN+rVV10": -2.02, "optB88-vdW": -2.0, "RPBE": -1.54, "range": "0.48 eV, 26% of their mean size (0.10 eV without RPBE)", "signs": "agree"}, "clean": {"rev-vdW-DF2": -1.82, "r²SCAN+rVV10": -1.94, "optB88-vdW": -1.89, "RPBE": -1.43}}, "rise_from_the_clean_face_eV": {"rev-vdW-DF2": -0.1, "r²SCAN+rVV10": -0.08, "optB88-vdW": -0.12, "RPBE": -0.12, "range": "0.04 eV, 38% of their mean size (0.04 eV without RPBE)", "signs": "agree"}, "in_rev-vdW-DF2": {"bonded": "O to 2 Mo", "bonded_on_the_clean_face": "O to 3 Mo", "bonds_to_the_slab_Å": {"O1–Mo(s)": [1.88, 2.01]}, "bader_charge_e": -1.02, "work_function_eV": {"the_layer_alone": 3.55, "with_it": 3.66}, "wavenumbers_cm-1": "175 364 611", "to_the_nearest_spectators_Å": ["O1–H(l) 2.36", "O1–H(l) 2.99", "O1–H(l) 3.95"], "structure_Å": "O1 0.00 0.00 1.36; Mo(s) -0.93 -0.87 -0.03; Mo(s) 1.43 0.47 0.03; H(l) 1.61 -1.16 2.64; H(l) -1.45 2.61 1.54; H(l) -3.41 -0.92 3.14"}, "notes": ["Some of the clean face's values are from a cell of another width."], "run_times": ["a search for a fragment's layers with the learned potential PET-MAD (225 atoms): 10,186 s on 16 vCPUs (AMD EPYC).", "anneals by molecular dynamics, and relaxations with a learned potential, and not DFT (141 atoms): 88 s on one shared H100.", "relaxations with a learned potential, and not DFT, 2 runs (141 to 142 atoms): 2 to 3 s each on one shared H100.", "rev-vdW-DF2 relaxation of a slab in our DFT code, 9 runs (141 to 142 atoms): 252 to 984 s each on 16 vCPUs (AMD EPYC, Intel Xeon).", "rev-vdW-DF2 single point on a slab in our DFT code, with a search for lower electronic states, 4 runs (141 to 142 atoms): 96 to 1,053 s each on 16 vCPUs (AMD EPYC, Intel Xeon).", "a search for a fragment's poses with the learned potential PET-MAD (100 atoms): 98 s on 16 vCPUs (Intel Xeon).", "a search for a fragment's poses among spectators with the learned potential PET-MAD (142 atoms): 476 s on 16 vCPUs (Intel Xeon).", "r²SCAN+rVV10 single point on a slab in our DFT code, with a search for lower electronic states, 2 runs (141 to 142 atoms): 313 to 347 s each on 16 vCPUs (AMD EPYC).", "optB88-vdW single point on a slab in our DFT code, with a search for lower electronic states, 2 runs (141 to 142 atoms): 89 to 267 s each on 16 vCPUs (AMD EPYC).", "RPBE single point on a slab in our DFT code, with a search for lower electronic states, 2 runs (141 to 142 atoms): 74 to 97 s each on 16 vCPUs (AMD EPYC).", "rev-vdW-DF2 force constants of an adsorbate by finite differences in our DFT code (142 atoms): 932 s on 16 vCPUs (Intel Xeon)."]}